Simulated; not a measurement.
{"formula": "K4SiS4", "space_group": "P4_2/nmc", "property": "band gap under pressure", "method": {"name": "r²SCAN+rVV10, from cells of slightly less and more volume with the shape and atoms relaxed, at 0 K", "program": "dft", "known_error": "In our tests of r²SCAN on nine mostly stiff crystals without moments, the gap's dE/d ln V was on average 1.0 eV from the measured one and its dE/dP 7 meV per GPa, though a soft crystal's error per GPa can be many times that."}, "notes": ["The remaining notes are on the crystal's structure and ground state.", "The gap in r²SCAN+rVV10 is typically 20 to 30% too narrow, by our tests."], "caution": "The crystal's structure or ground state is in some doubt; see the notes after the results.", "values": {"gap_slope_with_pressure_meV_per_GPa": 149, "gap_slope_with_log_volume_eV": -3.83, "least_direct_gap_slope_with_log_volume_eV": -3.83, "hydrostatic_bulk_modulus_GPa": 25.6}, "structure": {"origin_choice": 2, "cell": {"a": 8.673, "c": 6.641}, "sites": [["K", "8g", 0.25, 0.0257, 0.5966], ["Si", "2a", 0.75, 0.25, 0.75], ["S", "8g", 0.25, 0.5449, 0.0705]], "relaxed_in": "r²SCAN+rVV10", "starting_structure": "a calculated one from the Alexandria database"}, "ground_state": {"method": "r²SCAN+rVV10", "program": "dft", "energy_above_hull_meV_per_atom": 20, "band_gap_eV": 3.39, "magnetic_order": "none"}, "notes_on_the_results": {"notes": ["With 2% less and more volume (steps of 0.02 in ln V), and the shape and atoms relaxed, the pressure changes by +0.54 and −0.49 GPa, which is a bulk modulus of 25.6 GPa. Each 1% of volume changes a by 0.30% and c by 0.40%.", "The r²SCAN+rVV10 gap changes by +77 meV when squeezed and by −76 meV when stretched, so dE/d ln V is −3.83 eV and dE/dP is 149.4 meV per GPa.", "The gap stays direct, so the least direct gap has nearly the same slope.", "The remaining notes are on the crystal's structure and ground state.", "The crystal lies 20 meV per atom above another structure of this formula, one built by analogy with a form of K₄GeS₄, in space group P-43n."]}, "run_times": {"this_property": ["r²SCAN+rVV10 relaxation in a fixed cell, 5 runs (18 atoms, 72 k-points): from 13 s (1 step) to 31 s (2 steps) on 16 vCPUs (Intel Xeon), summing to 1.9 min.", "r²SCAN+rVV10 single point with band energies, 3 runs (18 atoms, 24 k-points, bands at 30 k-points): 9 to 15 s each on 16 vCPUs, summing to 35 s.", "Together these used 40 vCPU-minutes."]}}